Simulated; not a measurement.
{"material": "amorphous SiO₂/largely crystalline HfO₂ with an oxide layer of 75% Ti and 25% Mo", "family": "dipole layers between amorphous silica and largely crystalline hafnia", "design": {"dopant": "Ti", "codopant": "Mo", "share": 25}, "added_cations_1e14_per_cm2": {"Mo": 1.81, "Ti": 5.44}, "method": "Learned potentials made this structure. NEP89 quenched the two films, and PET-MAD relaxed them, and then, with every mass set to 25 u, melted the middle of the stack at 5000 K, held it at 3200 K for 4.5 ps, cooled it to 1400 K in 9 ps and then to 100 K, and relaxed it. r²SCAN at 500 eV (PAW, Γ point, dipole correction) then relaxed it for up to 12 steps, towards 0.12 eV/Å. Atoms tagged 0 stayed where the potentials put them, and those tagged 2 moved as one body. The undoped stacks' and crystalline oxides' values were calculated beforehand in the DFT code, with the same PAW files. A threshold shift is the vacuum step of a blank, which is the same stack with a layer of HfO₂, less this stack's.", "check_against_measurements": "This method missed its check: for six elements, differences between mean shifts were 0.32 V off, where 0.25 was allowed and predicting no change gives 0.44. That supports a large change's direction, and not its size. The other quantities are unchecked. No measured shift was compared for Mo. Measured with Ti alone, in other stacks: about +0.25 V for 1 nm of its oxide (Maeng et al., Applied Physics Letters 96, 082905, 2010).", "limits": "There is no silicon channel, gate metal or fixed charge, and the layer was put at the interface by hand. The potentials have no explicit long-range electrostatics. PET-MAD's energies favour large dipoles more than r²SCAN's do, so it probably exaggerates differences between layers. The slab's free faces can set its gap. The melt's height is fixed by an assumed volume for each oxide, which the added thickness mostly repeats.", "note": "This is one small glass. Its step scatters from glass to glass by 0.6 to 1.2 V, depending on the layer, so only the mean of many is a prediction. A state's shares are as the DFT code divides it among the atoms, and another division would give other shares.", "zero_of_the_shifts": "The blank only adds HfO₂ to HfO₂, which should shift nothing, yet its vacuum step lies 0.26 ± 0.05 V from that of the stack with no layer, for an unknown cause. So the zero of these shifts is unsure by about that much, and those from the blank were mostly more negative than the measured ones. This layer's mean shift is negative from the blank and positive from the stack with no layer, so the calculation doesn't show which way it moves a threshold.", "threshold_shift_of_all_cells_V": {"mean": -0.128, "standard_error": 0.061, "cells": 125, "mean_from_the_stack_with_no_layer": 0.131}, "r2SCAN": {"vacuum_step_hafnia_less_silica_eV": -1.018, "slab_gap_eV": 2.401, "highest_filled_state_shares": {"Si": 0.0, "O": 0.95, "Hf": 0.05, "Ti": 0.0, "Mo": 0.0}, "lowest_empty_state_shares": {"Si": 0.02, "O": 0.37, "Hf": 0.0, "Ti": 0.06, "Mo": 0.56}, "threshold_shift_V": 0.056, "largest_force_left_eV_per_angstrom": 0.101, "dopants": {"Mo": {"effective_coordination_number": 4.73, "oxygen_bond_angstrom": 1.824, "share_of_its_oxygens_on_Si": 0.3, "share_of_its_oxygens_on_Hf": 0.3}, "Ti": {"effective_coordination_number": 4.08, "oxygen_bond_angstrom": 1.84, "share_of_its_oxygens_on_Si": 0.5, "share_of_its_oxygens_on_Hf": 0.18}}, "Si_O_Si_bridges": 40, "oxygens_on_one_Si": 16, "O_O_bonds": 0}, "structure_from_the_learned_potentials": {"cell_angstrom": [10.5, 10.5, 29.0], "elements": "Si O Si O O Si Si O Si O O O O Si O Si O O O O Si O Si O O Si Si Si O O O O Si O O Si O O O Si O O O Si O Si O O O O O O O Si Si O O O O O O O Si Si Si O Si O O Si O O Hf Hf Hf Hf Hf O O O Hf Hf O Hf Hf O O O O O O Hf O O O O O O Hf Hf O Hf O O O O O O Hf O O O Hf O Hf O Hf Hf O O O O O Hf O Hf O O O O O Hf Hf O Hf Hf O O O O O O O O O Ti Mo Ti O O O O O O O O Ti O O Ti O O O O Ti O Ti O Mo O", "tags": "11110010100100000000010111100001010100101010001010110011000111111111001122212222211122112112121211111212111212122212112122121212122112212111212211111111111111111111111111", "positions_angstrom": [[6.851, 4.742, 8.854], [6.271, 2.451, 10.884], [1.89, 9.554, 16.299], [3.428, 10.077, 16.74], [0.617, 8.298, 5.592], [5.634, 7.336, 8.272], [7.357, 3.479, 11.5], [6.863, 6.361, 8.722], [10.26, 7.139, 10.952], [8.092, 10.269, 7.668], [0.619, 5.64, 5.727], [4.777, 8.023, 9.5], [3.835, 1.949, 5.101], [0.667, 4.243, 6.558], [4.625, 6.351, 7.446], [8.202, 0.136, 6.074], [4.425, 3.103, 7.343], [7.179, 9.641, 5.262], [0.771, 4.534, 8.156], [8.822, 2.155, 8.302], [4.677, 1.736, 8.181], [5.31, 4.42, 9.211], [8.435, 2.931, 6.935], [2.541, 9.295, 9.63], [4.555, 9.727, 11.588], [4.324, 5.134, 10.312], [4.649, 2.442, 11.029], [1.352, 7.004, 6.188], [7.817, 1.752, 5.951], [5.42, 7.312, 5.1], [9.778, 3.491, 6.235], [0.005, 8.389, 9.917], [3.579, 0.453, 5.744], [9.208, 9.802, 12.024], [2.006, 3.444, 6.125], [3.715, 8.676, 10.59], [9.753, 10.49, 5.593], [1.272, 7.04, 7.821], [3.906, 3.882, 11.259], [5.799, 8.831, 5.666], [7.45, 7.67, 16.349], [2.869, 7.014, 5.639], [4.488, 1.77, 12.489], [7.788, 0.97, 8.716], [6.238, 1.427, 8.505], [0.658, 9.84, 6.089], [7.696, 4.43, 10.202], [2.009, 0.063, 5.535], [0.563, 5.941, 10.247], [0.725, 9.852, 7.698], [7.967, 0.44, 10.19], [8.711, 6.69, 11.094], [3.978, 0.544, 7.322], [3.627, 3.347, 5.947], [9.946, 2.878, 13.05], [0.497, 0.325, 10.231], [5.976, 8.555, 7.259], [4.214, 4.76, 5.348], [7.401, 4.099, 7.458], [0.523, 4.049, 13.028], [0.27, 7.403, 12.458], [4.023, 1.78, 9.683], [7.709, 10.037, 11.481], [1.461, 5.8, 8.937], [0.121, 0.029, 11.782], [6.637, 4.127, 12.791], [0.969, 9.554, 9.29], [9.402, 2.037, 17.875], [4.566, 9.791, 5.184], [4.319, 6.324, 5.844], [0.202, 1.431, 12.672], [2.99, 5.641, 9.504], [6.833, 4.308, 22.368], [9.42, 2.555, 23.467], [4.17, 9.558, 23.459], [5.412, 0.342, 16.412], [9.423, 9.555, 23.464], [8.274, 0.809, 23.892], [5.424, 6.056, 21.884], [2.702, 6.057, 22.079], [1.586, 4.308, 22.371], [4.976, 5.921, 19.834], [4.048, 7.726, 19.662], [0.181, 2.537, 19.622], [9.42, 6.054, 23.466], [5.464, 4.311, 23.843], [6.106, 9.578, 18.119], [1.33, 4.305, 20.282], [0.214, 7.81, 23.833], [1.325, 9.684, 17.898], [9.465, 0.837, 20.06], [1.587, 7.808, 22.363], [7.314, 7.125, 13.435], [8.272, 4.308, 23.895], [4.037, 0.698, 19.883], [0.213, 4.304, 23.84], [8.821, 6.524, 19.024], [6.3, 6.088, 18.314], [5.047, 9.41, 19.881], [2.7, 0.902, 18.353], [8.895, 9.331, 18.613], [6.836, 7.803, 22.364], [6.984, 2.768, 18.407], [2.7, 2.56, 22.083], [6.615, 0.804, 20.198], [4.16, 4.177, 19.476], [1.274, 4.352, 15.692], [0.175, 2.55, 21.885], [5.296, 2.533, 19.605], [7.954, 6.054, 22.073], [6.616, 7.973, 20.244], [5.421, 2.566, 21.883], [6.837, 0.808, 22.365], [2.699, 9.559, 22.071], [0.166, 9.621, 19.692], [5.463, 0.81, 23.832], [8.306, 2.623, 16.177], [7.993, 0.758, 18.678], [8.274, 7.801, 23.892], [9.404, 4.161, 19.747], [7.949, 2.56, 22.078], [3.023, 7.812, 23.89], [1.611, 2.457, 18.234], [4.17, 2.56, 23.469], [0.922, 7.802, 20.205], [1.584, 0.808, 22.365], [5.602, 9.541, 14.636], [3.023, 0.806, 23.89], [1.45, 0.687, 20.13], [0.172, 9.559, 21.879], [5.464, 7.808, 23.836], [7.47, 7.869, 18.413], [7.795, 4.648, 18.699], [3.023, 4.311, 23.9], [4.172, 6.058, 23.469], [0.203, 5.894, 19.766], [5.422, 9.554, 21.876], [8.936, 9.24, 14.637], [8.947, 4.507, 16.907], [6.556, 4.391, 20.307], [0.179, 6.053, 21.886], [9.319, 2.612, 14.519], [0.214, 0.803, 23.839], [7.946, 9.555, 22.082], [9.792, 6.624, 15.17], [2.125, 4.284, 14.097], [8.368, 7.676, 14.829], [1.693, 0.77, 13.95], [5.332, 6.12, 11.157], [4.049, 4.216, 14.399], [6.657, 3.572, 15.574], [1.277, 9.802, 12.641], [1.806, 8.36, 15.238], [2.292, 2.378, 13.97], [8.791, 2.885, 11.918], [1.173, 0.379, 15.641], [5.536, 3.352, 14.182], [7.388, 0.825, 16.614], [0.764, 6.051, 17.84], [7.004, 6.904, 11.597], [3.318, 10.33, 13.888], [6.97, 8.629, 11.134], [4.598, 1.693, 17.712], [2.268, 6.098, 13.697], [0.028, 5.388, 16.401], [6.804, 0.26, 12.59], [1.874, 7.754, 13.262], [2.998, 7.779, 11.738], [5.004, 0.03, 13.255], [5.327, 1.466, 14.719]]}, "structure_after_r2SCAN": {"cell_angstrom": [10.5, 10.5, 29.0], "elements": "Si O Si O O Si Si O Si O O O O Si O Si O O O O Si O Si O O Si Si Si O O O O Si O O Si O O O Si O O O Si O Si O O O O O O O Si Si O O O O O O O Si Si Si O Si O O Si O O Hf Hf Hf Hf Hf O O O Hf Hf O Hf Hf O O O O O O Hf O O O O O O Hf Hf O Hf O O O O O O Hf O O O Hf O Hf O Hf Hf O O O O O Hf O Hf O O O O O Hf Hf O Hf Hf O O O O O O O O O Ti Mo Ti O O O O O O O O Ti O O Ti O O O O Ti O Ti O Mo O", "tags": "11110010100100000000010111100001010100101010001010110011000111111111001122212222211122112112121211111212111212122212112122121212122112212111212211111111111111111111111111", "positions_angstrom": [[6.839, 4.736, 8.852], [6.253, 2.427, 10.847], [1.876, 9.352, 16.182], [3.414, 9.809, 16.643], [0.617, 8.298, 5.592], [5.634, 7.336, 8.272], [7.342, 3.433, 11.486], [6.863, 6.361, 8.722], [10.261, 7.115, 10.909], [8.092, 10.269, 7.668], [0.619, 5.64, 5.727], [4.776, 8.007, 9.485], [3.835, 1.949, 5.101], [0.667, 4.243, 6.558], [4.625, 6.351, 7.446], [8.202, 0.136, 6.074], [4.425, 3.103, 7.343], [7.179, 9.641, 5.262], [0.771, 4.534, 8.156], [8.822, 2.155, 8.302], [4.677, 1.736, 8.181], [5.302, 4.401, 9.197], [8.435, 2.931, 6.935], [2.558, 9.305, 9.579], [4.554, 9.72, 11.503], [4.311, 5.101, 10.299], [4.636, 2.414, 11.018], [1.352, 7.004, 6.188], [7.817, 1.752, 5.951], [5.42, 7.312, 5.1], [9.778, 3.491, 6.235], [0.041, 8.374, 9.903], [3.579, 0.453, 5.744], [9.2, 9.727, 11.978], [2.006, 3.444, 6.125], [3.704, 8.664, 10.547], [9.753, 10.49, 5.593], [1.272, 7.04, 7.821], [3.889, 3.853, 11.251], [5.799, 8.831, 5.666], [7.409, 7.469, 16.177], [2.869, 7.014, 5.639], [4.496, 1.723, 12.468], [7.788, 0.97, 8.716], [6.238, 1.427, 8.505], [0.658, 9.84, 6.089], [7.659, 4.436, 10.22], [2.009, 0.063, 5.535], [0.6, 5.923, 10.248], [0.725, 9.852, 7.698], [7.982, 0.454, 10.189], [8.71, 6.688, 10.937], [3.978, 0.544, 7.322], [3.627, 3.347, 5.947], [9.94, 2.791, 12.973], [0.49, 0.311, 10.197], [5.976, 8.555, 7.259], [4.214, 4.76, 5.348], [7.401, 4.099, 7.458], [0.52, 3.957, 12.934], [0.208, 7.334, 12.442], [4.004, 1.765, 9.671], [7.707, 10.008, 11.444], [1.472, 5.792, 8.924], [0.107, -0.038, 11.732], [6.633, 4.015, 12.807], [0.984, 9.548, 9.27], [9.368, 1.797, 17.74], [4.566, 9.791, 5.184], [4.319, 6.324, 5.844], [0.185, 1.346, 12.62], [2.999, 5.617, 9.474], [6.746, 4.054, 22.194], [9.333, 2.301, 23.293], [4.083, 9.303, 23.286], [5.387, 0.099, 16.311], [9.335, 9.3, 23.29], [8.186, 0.554, 23.718], [5.337, 5.802, 21.71], [2.615, 5.803, 21.906], [1.499, 4.054, 22.197], [4.91, 5.679, 19.65], [3.98, 7.487, 19.491], [0.117, 2.3, 19.46], [9.332, 5.799, 23.292], [5.377, 4.056, 23.669], [6.066, 9.337, 17.965], [1.249, 4.061, 20.105], [0.126, 7.556, 23.659], [1.266, 9.44, 17.75], [9.4, 0.589, 19.919], [1.499, 7.554, 22.189], [7.349, 7.054, 13.268], [8.185, 4.054, 23.721], [3.968, 0.456, 19.734], [0.126, 4.049, 23.667], [8.757, 6.286, 18.866], [6.246, 5.853, 18.139], [4.974, 9.165, 19.716], [2.637, 0.682, 18.206], [8.844, 9.076, 18.468], [6.748, 7.548, 22.191], [6.953, 2.517, 18.256], [2.612, 2.306, 21.909], [6.544, 0.55, 20.03], [4.1, 3.934, 19.317], [1.309, 4.216, 15.561], [0.088, 2.296, 21.711], [5.245, 2.297, 19.44], [7.867, 5.8, 21.899], [6.54, 7.72, 20.072], [5.334, 2.312, 21.71], [6.75, 0.554, 22.191], [2.612, 9.304, 21.898], [0.104, 9.371, 19.532], [5.375, 0.555, 23.658], [8.268, 2.399, 16.074], [7.952, 0.505, 18.547], [8.186, 7.546, 23.718], [9.328, 3.922, 19.598], [7.862, 2.305, 21.904], [2.936, 7.557, 23.716], [1.562, 2.232, 18.082], [4.083, 2.305, 23.296], [0.849, 7.555, 20.045], [1.497, 0.553, 22.192], [5.577, 9.374, 14.524], [2.936, 0.552, 23.717], [1.384, 0.445, 19.958], [0.085, 9.305, 21.705], [5.377, 7.554, 23.662], [7.407, 7.623, 18.254], [7.733, 4.415, 18.541], [2.935, 4.057, 23.726], [4.084, 5.804, 23.295], [0.126, 5.65, 19.605], [5.335, 9.299, 21.703], [8.992, 9.093, 14.605], [8.921, 4.268, 16.781], [6.482, 4.153, 20.132], [0.092, 5.799, 21.712], [9.306, 2.518, 14.433], [0.126, 0.548, 23.665], [7.859, 9.301, 21.909], [9.767, 6.42, 15.031], [2.149, 4.175, 13.967], [8.389, 7.529, 14.701], [1.7, 0.658, 13.872], [5.313, 6.09, 11.133], [4.047, 4.118, 14.369], [6.619, 3.401, 15.546], [1.266, 9.712, 12.56], [1.759, 8.192, 15.092], [2.303, 2.267, 13.866], [8.786, 2.826, 11.843], [1.228, 0.239, 15.573], [5.513, 3.211, 14.151], [7.356, 0.592, 16.473], [0.711, 5.844, 17.684], [7.005, 6.889, 11.447], [3.312, 10.217, 13.811], [6.96, 8.628, 11.028], [4.548, 1.465, 17.574], [2.29, 5.979, 13.537], [-0.012, 5.161, 16.258], [6.817, 0.215, 12.574], [1.859, 7.647, 13.178], [2.978, 7.739, 11.656], [5.004, -0.05, 13.195], [5.299, 1.318, 14.673]]}, "run_times": ["melt and quench of 2 cells with the learned potential PET-MAD, 64 runs (170 atoms): 2,052 to 5,872 s each on 4 vCPUs (AMD EPYC, Intel Xeon).", "r²SCAN relaxation, 127 runs (170 atoms): 117 to 719 s each on 16 vCPUs (AMD EPYC, Intel Xeon).", "HSE06 single point, 4 runs (170 atoms): 478 to 1,026 s each on 16 vCPUs (AMD EPYC, Intel Xeon)."]}